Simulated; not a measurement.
{"formula": "Na4Pa3NbN8", "space_group": "R-3m", "property": "orbital make-up of the electronic states", "method": {"name": "r²SCAN, with Löwdin's projections of the states", "program": "our DFT code", "known_error": "In our tests on 61 crystals, our DFT code and VASP agreed within 0.05 eV on a centre and 1 point on a share nine times in ten, but another choice of orbitals often changes a share by 10 to 60% of itself, and typically moves a centre by 0.1 eV, or by 0.3 for an early metal's d and 0.7 for a metal's p."}, "notes": ["Our DFT code projects the states on free atoms' orbitals, made orthogonal by Löwdin's method, and our own script averages over energy, so counts and shares are approximate.", "A shell's centre is the mean energy of the middle 80% of its filled states, over all its element's atoms, and its marks are the means around their 10% and 90% points. Its count includes its share of the bonds, so a formally empty shell has one too.", "What a shell has below the lowest energy that is counted, as in the 2s bands of N, O and F, is left out, so its count can be short.", "Energies are from the valence-band top, and states are counted down to −12 eV. A shell may have gaps between its marks, so its centre is a mean and needn't be a level. Weight in a distant band can pull a mark far out, and the centre too.", "In reality the 5f states of Pa are much changed by spin–orbit coupling and by correlation, which are left out, so their figures are only a rough guide.", "The shares of the highest filled and the lowest empty state are means over any states that are degenerate with them. Those within 0.3 eV can differ, since a flatter band nearby can outweigh that state.", "The rest of the states lies in shells that aren't named, such as most elements' outer s, or in no orbital, as between the atoms. Most metals' empty p shells aren't projected on, so their neighbours' counts and shares take in part of that weight.", "The d shell of Pa is wide enough to take in part of the neighbours' states, so its weight in the filled states can be too high.", "The remaining notes are on the crystal's structure and ground state.", "Few compounds of Pa have been made, so a missing competing phase is likelier than usual.", "The gap in r²SCAN is typically 20 to 30% too narrow, by our tests.", "With spin–orbit coupling a gap in r²SCAN is usually too narrow, so it needn't be nearer the real one than the gap without."], "structure": {"cell": {"a": 6.916, "c": 16.926}, "sites": [["Na", "3a", 0, 0, 0], ["Na", "9e", 0.5, 0, 0], ["Pa", "9d", 0.5, 0, 0.5], ["Nb", "3b", 0, 0, 0.5], ["N", "6c", 0, 0, 0.23], ["N", "18h", 0.1588, 0.8412, 0.5623]], "relaxed_in": "r²SCAN", "starting_structure": "a calculated one from the Alexandria database"}, "values": {"filled_shells": {"Pa 6d": {"electrons_per_atom": 1.9, "centre_eV": -3.03, "lower_mark_eV": -5.0, "upper_mark_eV": -1.4}, "Pa 5f": {"electrons_per_atom": 1.6, "centre_eV": -1.67, "lower_mark_eV": -4.3, "upper_mark_eV": -0.7}, "Nb 4d": {"electrons_per_atom": 3.0, "centre_eV": -3.08, "lower_mark_eV": -4.7, "upper_mark_eV": -1.4}, "N 2p": {"electrons_per_atom": 4.0, "centre_eV": -2.18, "lower_mark_eV": -3.8, "upper_mark_eV": -0.7}}, "shares_within_0.3_eV_of_the_valence_band_top_percent": {"N 2p": 73, "Pa 5f": 14, "Pa 6d": 2, "Nb 4d": 1, "the rest": 10}, "shares_within_0.3_eV_of_the_conduction_band_bottom_percent": {"Pa 5f": 54, "Nb 4d": 27, "N 2p": 7, "Pa 6d": 7, "the rest": 5}, "shares_of_the_highest_filled_state_percent": {"N 2p": 75, "Pa 5f": 14, "the rest": 11}, "shares_of_the_lowest_empty_state_percent": {"Pa 5f": 51, "Nb 4d": 28, "Pa 6d": 7, "N 2p": 6, "the rest": 8}}, "ground_state": {"method": "r²SCAN", "program": "our DFT code", "energy_above_hull_meV_per_atom": 41, "magnetic_order": "none"}, "run_times": {"this_property": ["Our DFT code, r²SCAN single point with density of states (16 atoms, 5×5×5 k-mesh, 10×10×10 k-mesh for the density of states): 26 s on 16 vCPUs (Intel Xeon)."]}}